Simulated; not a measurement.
{"formula": "MgNiRh4Al2", "space_group": "P4/mmm", "property": "relaxed structure and formation energy", "method": {"name": "r²SCAN", "program": "dft", "known_error": "On magnetic metals in our tests, it missed measured formation enthalpies by 0.08 eV per atom and volumes by 2% on average. Its competing phases and elements may have used any of our builds. Put on one zero, their energies agreed within 0.13 meV per atom in nine of ten, but about one magnetic run in fifty ended in another state."}, "notes": ["A learned potential took the relaxation's first steps, and DFT finished it. No distortion of lower symmetry was looked for, except any that an order of spins or orbitals brings, so the crystal may be unstable against one.", "The hull is built from a list of measured and predicted phases of these elements, in the same method. Most of those were relaxed by a learned potential and then loosely by DFT, which in a few left the potential's cell as it was.", "In our tests the cohesive energies of 22 transition metals missed by 0.4 eV per atom on average, and a compound carries its elements' errors in proportion.", "The states at the Fermi level are averaged over about 0.1 eV.", "A label such as Al1 counts that element's sites, in the structure's order.", "The formation energy is relative to hcp Mg, ferromagnetic fcc Ni, fcc Rh and fcc Al.", "Our list of phases has no other structure of this formula, so none was compared.", "r²SCAN can give a metal moments that are too large, or that the real one lacks, and can choose the wrong order."], "structure": {"cell": {"a": 4.222, "c": 5.975}, "sites": [["Mg", "1a", 0, 0, 0], ["Ni", "1d", 0.5, 0.5, 0.5], ["Rh", "4i", 0, 0.5, 0.2583], ["Al", "1b", 0, 0, 0.5], ["Al", "1c", 0.5, 0.5, 0]], "relaxed_in": "r²SCAN", "before_relaxation": {"source": "a calculated one from the Open Quantum Materials Database", "space_group": "P4/mmm", "cell": {"a": 4.262, "c": 6.018}, "sites": [["Mg", "1a", 0, 0, 0], ["Ni", "1d", 0.5, 0.5, 0.5], ["Rh", "4i", 0, 0.5, 0.2577], ["Al", "1b", 0, 0, 0.5], ["Al", "1c", 0.5, 0.5, 0]]}}, "values": {"formation_energy_eV_per_atom": -0.738, "energy_above_hull_meV_per_atom": 21, "cohesive_energy_eV_per_atom": 5.15, "band_gap_eV": 0.0, "states_at_fermi_level_per_eV_per_atom": 0.28, "unenhanced_sommerfeld_coefficient_mJ_per_K2_per_mol_of_atoms": 0.65, "density_g_per_cm3": 8.55, "volume_Å3_per_atom": 13.32, "magnetic_order": "ferromagnetic", "kind_of_order_is_decided_in_this_method": true, "net_moment_μB_per_formula_unit": 2.28, "dimensions_of_bonding": 3, "is_polar": false, "nearest_neighbours_Å": {"Ni–Rh": 2.56, "Rh–Al": 2.56, "Mg–Rh": 2.62}, "neighbours": {"Mg": "8 Rh at 2.62 Å and 6 Al at 2.99 Å", "Ni": "8 Rh at 2.56 Å and 6 Al at 2.99 Å", "Rh": "2 Ni at 2.56 Å, 4 Al (2 at 2.56 and 2 at 2.62 Å), 2 Mg at 2.62 Å and 6 Rh (1 at 2.89, 4 at 2.99 and 1 at 3.09 Å)", "Al1": "8 Rh at 2.56 Å, 4 Ni at 2.99 Å and 2 Mg at 2.99 Å", "Al2": "8 Rh at 2.62 Å, 4 Mg at 2.99 Å and 2 Ni at 2.99 Å"}, "lowest_mixture_of_other_formulas": [{"formula": "MgRh3Al2", "space_group": "P-3m1", "share_of_atoms": 0.469, "formation_energy_eV_per_atom": -1.011, "structure_is_by_analogy": true}, {"formula": "MgRh4Al3", "space_group": "P4/mmm", "share_of_atoms": 0.25, "formation_energy_eV_per_atom": -1.063, "structure_is_from": "Alexandria"}, {"formula": "Ni4Rh", "space_group": "I4/m", "share_of_atoms": 0.156, "formation_energy_eV_per_atom": -0.002, "structure_is_from": "Alexandria"}, {"formula": "MgRh7", "space_group": "Fm-3m", "share_of_atoms": 0.125, "formation_energy_eV_per_atom": -0.15, "structure_is_from": "Alexandria"}], "energy_above_that_mixture_meV_per_atom": 21}, "notes_on_the_results": {"notes": ["Its electrons could fill whole bands, but these overlap the next by at least 1.88 eV."]}, "run_times": {"relaxation_and_ground_state": ["The learned potential PET-OMat, first guess at the structure, which DFT may not use (8 atoms): 12 s on 4 vCPUs (Intel Xeon).", "r²SCAN single point, 10 runs: from 8 s (8 atoms, 294 k-points, light settings) to 22 s (16 atoms, 144 k-points, spin-polarised, light settings) on 4 vCPUs (AMD EPYC), summing to 2.4 min.", "r²SCAN single point, 4 runs (spin-polarised): from 10 s (16 atoms, 144 k-points, light settings) to 15 s (16 atoms, 432 k-points) on 16 vCPUs (AMD EPYC), summing to 51 s.", "r²SCAN relaxation (8 atoms, 392 k-points, spin-polarised, 6 steps): 13 s on 16 vCPUs (AMD EPYC).", "r²SCAN single point with band energies (8 atoms, 810 k-points, bands at 207 k-points, spin-polarised): 14 s on 16 vCPUs (AMD EPYC).", "Together these used 31 vCPU-minutes."]}}